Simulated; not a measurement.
{"title": "Solution and diffusion of Br in amorphous Ti₄₂Si₈N₅₀", "host": "amorphous Ti₄₂Si₈N₅₀", "guest": "Br", "method": "Plane-wave PAW DFT in VASP 6.6.1, as means over periodic cells of 100 to 120 atoms that learned potentials quenched. The learned potential PET-MAD-S 1.6 mapped the guest's sites and hops. r²SCAN chose among them, and relaxed the lowest site and the highest saddle. PBEsol and RPBE are single points on those structures, scaled to their own volumes of the host, and may themselves prefer others. The searches, relaxations and vibrations used 400 eV, the k-point (¼, ¼, ¼), Gaussian smearing of 0.15 eV and, for most elements, cheaper PAW files. The final single points used 500 eV, a shifted 2×2×2 mesh and smearing of 0.1 eV, extrapolated to none, with the files N_GW_new, Si, Ti_sv, Br_GW. Atoms were moved without spin. r²SCAN's final run was repeated from starting moments for the glass alone, and for another structure if that or a rough test of its own gained over 0.01 eV. The lower counts, and the other methods have no spin. r²SCAN favours moments, so a few μB in a cell needn't mean that the real glass is magnetic. The potential's own forces on the glass alone were subtracted from it, and we added weak springs against the glass's rearrangements, which it puts too low. Sites and tops were ranked by DFT's single points, less the potential's estimate of their further relaxation, and it also chose the steps of DFT's relaxations. The highest saddle was converged on DFT's forces, has a negative curvature along its mode, and was relaxed to both sides. The energies of the other sites and tops are r²SCAN's single points at structures that the potential relaxed, and so are too high, and can lie over the converged saddle. The chain's neighbours and jumps are all the potential's, and its sample of places is spread evenly over the potential's ranking.", "lab_check": "This sort of case hasn't been checked against measurements. For H in metallic glasses, the same calculation mostly gave barriers that were too high, by 30 to 80%, and too low a D.", "known_errors": "Six cells with H, O or F were repeated in r²SCAN in four ways: on a 3×3×3 mesh, at 600 eV with more exact PAW files, relaxed on the final settings, and in a second program (our DFT code). The activation energy of diffusion moved by at most 0.08 eV or 6%, and the solution energy by at most 0.03 eV or 14% for H, and 0.11 eV or 3% for O and F. The search can err by more. A harder map, from another seed, changed neither energy in three cells with H. In six with O or F it left the solution energy alone, and changed the activation energy by −7 to +3%, or once by −13% through a fall of the glass's own. In three with Cl it moved the solution energy by −0.9 to +0.2 eV (up to 70%), and the activation energy by −8 to +39%. Relaxing four more sites in DFT gave a lower total energy in 2 of 12 cells with O or F, by 8 and 24% of the activation energy, perhaps through falls of the glass's own. No other guest had these tests. They came before a further search, with the guest in each host atom's place, which a cell names if it had it. Between the cells of one glass, the activation energy of diffusion has a standard deviation of about 15%. The solution energy's is 0.06 eV for H in alloys and 0.2 eV in nitrides and carbides (of a typical 0.4 eV), 0.2 to 0.3 eV for N, O and F (about 10%), 0.3 to 0.4 eV for B, C and Cl (35 to 50%), and 0.2, 0.45 and 0.7 eV for He, S and Ar (about 20%). Br's is 0.7 eV, as large as its typical value. A smaller difference between two hosts may be chance.", "the_host": {"cells": "3 periodic cells with no surface, chosen from four or five for a low energy and no strong Bragg peak, though so small a cell can be partly ordered or demixed. Learned potentials quenched them from the melt (NEP89, under 1 GPa, at about 100 and 400 K/ps; PET-MAD-S 1.6 at about 200 K/ps), with springs to keep hot anions from pairing. The learned PET-MAD-S 1.6 annealed each briefly and kept whichever of 560 or more local disturbances, swaps of unlike atoms among them, lowered it, and r²SCAN relaxed it to about zero stress, in our DFT code, which also gave its density and modulus. Such a glass can still settle further, and a deposited film can be more porous, less pure or crystalline.", "atoms_in_a_cell": {"N": 60, "Si": 10, "Ti": 50}, "density_g_cm3": 4.37, "rough_bulk_modulus_GPa": 180.0, "N_within_2.2_Å_of_a_Si_by_cell": [3.3, 2.3, 3.1]}, "definitions": "The guest is one added, neutral atom in a cell of fixed size. No atom is taken out, so a slow reaction with the film could end lower. Its solution energy is that of the lowest site found, over the glass and one atom's share of Br₂ gas, in the same method. The activation energy of permeation is that of the highest saddle on the lowest chain of hops found that repeats without end, in whichever direction is easiest, from the same zero, and can be negative. That of diffusion is the difference of the two. Both are for a dilute guest that has found the lowest site, with no pores, surfaces or other guests, and none of the three includes vibrations. A chain restores the glass once in each period, so any easier way that leaves it changed, as by trading places with its atoms, is missed. Sites at which the potential shows that the glass has had a fall of its own aren't used. Where DFT still finds that the glass's moves at the site or the saddle lower it without the guest, that energy counts from the lower glass. The guest's own damage can hide such a fall, and none is taken out of the total energies of the chain and the other places. Vibrations are the guest's own, harmonic, with the host held, and at the saddle the two highest count. All three can be real there, since the unstable mode also moves the host. A zero-point term is to be added to its energy. D can be off by several orders of magnitude, and by most when cold. It's the chain's mean squared jump times the quantum harmonic rate from the lowest site over the highest saddle, with no tunnelling, no other sites filled and no other saddles. Its mean over the cells is geometric. A partial volume comes from the rise in pressure and the host's rough bulk modulus, and so does the estimated change at a relaxed volume, which isn't included in any value. Neighbours are at most 15% farther than the nearest atom, or 28% once each distance is divided by the sum of the two covalent radii. atoms_near gives the x, y and z from the guest, in Å, of the atoms within 3.4 Å. Charges are Bader's.", "means_over_the_cells": {"solution_energy_eV": {"r²SCAN": -1.3, "PBEsol": -1.46, "RPBE": -0.57}, "activation_energy_of_permeation_eV": {"r²SCAN": 3.85, "PBEsol": 3.22, "RPBE": 4.1}, "activation_energy_of_diffusion_eV": {"r²SCAN": 4.88, "PBEsol": 4.47, "RPBE": 4.4}, "zero-point_terms_eV": {"r²SCAN": {"solution_energy": 0.02, "activation_energy_of_permeation": 0.02, "activation_energy_of_diffusion": 0.0}}, "log10_of_D_in_m²_per_s": {"25 °C": {"r²SCAN": -89.6, "PBEsol": -82.5, "RPBE": -81.4, "spread": 8.2}, "100 °C": {"r²SCAN": -73.0, "PBEsol": -67.4, "RPBE": -66.4, "spread": 6.5}, "400 °C": {"r²SCAN": -43.6, "PBEsol": -40.5, "RPBE": -40.0, "spread": 3.6}}, "log10_of_the_ideal_gas's_pressure_in_bar_that_half_fills_the_lowest_site": {"25 °C": {"r²SCAN": -33.7, "PBEsol": -39.1, "RPBE": -8.9, "spread": 30.2}, "100 °C": {"r²SCAN": -25.0, "PBEsol": -29.4, "RPBE": -5.2, "spread": 24.1}, "400 °C": {"r²SCAN": -9.7, "PBEsol": -12.2, "RPBE": 1.2, "spread": 13.4}}}, "methods_agree_on_the_sign_of": {"solution_energy": true, "activation_energy_of_permeation": true}, "methods'_spread_as_a_%_of_the_activation_energy_of_diffusion": 10, "by_cell": {"cell 1": {"search": "On the potential, 220 starts, 100 shakes of the lower sites and 561 rough paths gave sites at 76 places over 1 Å apart, and 35 saddles. No saddles were found to join 31 of the paths that were refined, which count by their highest points. Of its 182 minima, 6 weren't used, as the glass there had made a move that, on the potential, also lowers it without the guest. In its further search for the lowest site, 1619 starts had the guest in a host atom's place, and that atom in a hole beside it.", "solution_energy_eV": {"r²SCAN": -1.03, "PBEsol": -1.25, "RPBE": -0.3}, "activation_energy_of_permeation_eV": {"r²SCAN": 3.85, "PBEsol": 3.22, "RPBE": 4.1}, "activation_energy_of_diffusion_eV": {"r²SCAN": 4.88, "PBEsol": 4.47, "RPBE": 4.4}, "r²SCAN": {"lowest_site": {"neighbours_Å": "Ti 2.49, Ti 2.55, Ti 2.71, Ti 2.72, Si 2.75, N 2.78", "charge_e": -0.67, "cell's_moment_μB": {"with_the_guest": 0.0, "glass_alone": 1.42}, "wavenumbers_per_cm": "151, 192, 227", "partial_volume_Å³": 6.9, "estimated_change_at_a_relaxed_volume_eV": -0.03, "host's_largest_move_Å": "N 3.26", "without_the_guest": "the glass relaxes to another state, at -0.54 eV on the searches' settings", "atoms_near": "Ti -0.04 2.40 0.68; Ti 1.14 -0.12 2.28; Ti -1.70 -0.11 2.11; Ti -2.36 0.85 -1.07; Si 0.21 -2.74 0.17; N 0.53 -2.26 -1.52; N 1.48 -2.16 1.30; N 1.75 2.37 -0.37; N -1.18 2.58 -0.90; N -1.74 -0.45 -2.41; N 0.18 1.66 2.56; N 1.28 0.77 -2.67; N -3.01 -0.45 0.40; N -1.23 -2.52 1.29; Ti 0.48 2.52 -2.10"}, "highest_saddle": {"neighbours_Å": "Ti 2.33, Si 2.39, Ti 2.49, Ti 2.55, N 2.60, N 2.65, N 2.66", "charge_e": -0.64, "cell's_moment_μB": {"with_the_guest": 0.0, "glass_alone": 0.0}, "wavenumbers_per_cm": "23, 219, 284", "partial_volume_Å³": 17.9, "estimated_change_at_a_relaxed_volume_eV": -0.16, "host's_largest_move_Å": "N 1.33", "without_the_guest": "the glass relaxes back", "atoms_near": "Ti -0.79 1.67 -1.42; Si 2.15 0.91 0.50; Ti -1.99 -1.47 0.28; Ti 0.80 -2.42 -0.15; N 1.22 2.30 -0.15; N 2.27 -1.03 0.92; N -0.42 -2.21 1.40; N -2.69 0.37 0.59; N -1.02 -2.20 -1.40"}, "total_energies_over_the_lowest_site's_on_the_searches'_settings_eV": {"an_even_sample_of_the_places": [["1 N, 4 Ti", 1.94], ["1 N, 1 Si, 4 Ti", 3.51], ["1 N, 1 Si, 4 Ti", 3.75], ["2 N, 1 Si, 3 Ti", 4.23], ["3 N, 2 Si, 4 Ti", 5.09], ["1 N, 1 Si, 4 Ti", 5.04], ["2 N, 6 Ti", 5.74], ["2 N, 5 Ti", 5.94], ["4 N, 2 Si, 2 Ti", 6.74], ["3 N, 7 Ti", 7.24]], "one_period_of_the_chain": [{"from": "3 Ti", "site_eV": 1.53, "jump_Å": 3.2, "through": "2 N, 1 Si, 3 Ti", "converged_saddle_eV": 5.42}, {"from": "1 Si, 3 Ti", "site_eV": 3.92, "jump_Å": 2.1, "through": "2 N, 1 Si, 8 Ti", "top_eV": 4.62}, {"from": "6 N, 6 Ti", "site_eV": 2.71, "jump_Å": 0.6, "saddle": "none on the potential"}, {"from": "3 N, 5 Ti", "site_eV": 1.53, "jump_Å": 0.7, "through": "3 N, 6 Ti", "rough_path's_top_eV": 3.16}, {"from": "1 N, 5 Ti", "site_eV": 2.2, "jump_Å": 0.2, "through": "1 N, 4 Ti", "top_eV": 2.13}, {"from": "1 N, 4 Ti", "site_eV": 1.48, "jump_Å": 2.5, "through": "1 N, 3 Ti", "top_eV": 2.46}, {"from": "1 N, 3 Ti", "site_eV": 2.29, "jump_Å": 0.4, "saddle": "none on the potential"}, {"from": "1 N, 4 Ti", "site_eV": 2.47, "jump_Å": 0.1, "through": "1 N, 4 Ti", "rough_path's_top_eV": 4.04}, {"from": "1 N, 4 Ti", "site_eV": 1.78, "jump_Å": 0.1, "through": "2 N, 4 Ti", "top_eV": 3.06}, {"from": "2 N, 5 Ti", "site_eV": 2.84, "jump_Å": 3.6, "through": "3 N, 1 Si, 4 Ti", "top_eV": 4.27}, {"from": "2 N, 1 Si, 4 Ti", "site_eV": 2.85, "jump_Å": 0.1, "through": "3 N, 1 Si, 5 Ti", "rough_path's_top_eV": 3.68}, {"from": "2 N, 1 Si, 5 Ti", "site_eV": 1.36, "jump_Å": 0.3, "through": "2 N, 1 Si, 4 Ti", "rough_path's_top_eV": 3.09}, {"from": "3 N, 1 Si, 4 Ti", "site_eV": 1.81, "jump_Å": 0.2, "through": "2 N, 1 Si, 4 Ti", "top_eV": 1.92}, {"from": "1 N, 1 Si, 4 Ti", "site_eV": 1.82, "jump_Å": 0.1, "through": "1 N, 1 Si, 4 Ti", "top_eV": 3.02}, {"from": "1 N, 1 Si, 4 Ti", "site_eV": 2.5, "jump_Å": 0.2, "through": "1 Si, 4 Ti", "rough_path's_top_eV": 2.48}, {"from": "1 Si, 5 Ti", "site_eV": 2.4, "jump_Å": 1.9, "through": "3 N, 1 Si, 6 Ti", "rough_path's_top_eV": 4.55}, {"from": "3 N, 1 Si, 6 Ti", "site_eV": 4.44, "jump_Å": 0.5, "through": "3 N, 1 Si, 4 Ti", "rough_path's_top_eV": 5.85}, {"from": "2 N, 1 Si, 4 Ti", "site_eV": 1.02, "jump_Å": 3.4, "through": "3 N, 4 Ti", "rough_path's_top_eV": 3.89}, {"from": "3 N, 4 Ti", "site_eV": 3.59, "jump_Å": 2.7, "through": "3 N, 3 Ti", "top_eV": 4.14}, {"from": "1 N, 4 Ti", "site_eV": 1.94, "jump_Å": 0.6, "through": "3 N, 4 Ti", "rough_path's_top_eV": 4.1}, {"from": "2 N, 4 Ti", "site_eV": 2.9, "jump_Å": 0.4, "through": "2 N, 5 Ti", "top_eV": 3.0}, {"from": "3 N, 4 Ti", "site_eV": 2.06, "jump_Å": 1.6, "through": "2 N, 4 Ti", "top_eV": 2.19}]}}}, "cell 2": {"search": "On the potential, 220 starts, 100 shakes of the lower sites and 805 rough paths gave sites at 74 places over 1 Å apart, and 7 saddles. No saddles were found to join 6 of the paths that were refined, which count by their highest points. In its further search for the lowest site, 1561 starts had the guest in a host atom's place, and that atom in a hole beside it.", "solution_energy_eV": {"r²SCAN": -1.52, "PBEsol": -1.56, "RPBE": -0.77}, "no_activation_energy": "DFT converged no saddle at the highest top of the lowest chain. r²SCAN's single point at the potential's structure for that top lies 7.55 eV over the lowest site, in total energy on the searches' settings.", "r²SCAN": {"lowest_site": {"neighbours_Å": "Ti 2.53, Ti 2.61, Ti 2.65, N 2.80, Ti 2.81", "charge_e": -0.67, "cell's_moment_μB": {"with_the_guest": 0.0, "glass_alone": 0.0}, "wavenumbers_per_cm": "106, 162, 228", "partial_volume_Å³": 7.9, "estimated_change_at_a_relaxed_volume_eV": 0.0, "host's_largest_move_Å": "N 4.31", "without_the_guest": "the glass relaxes to another state, at -0.35 eV on the searches' settings", "atoms_near": "Ti -0.06 -1.83 1.75; Ti -1.60 0.36 -2.04; Ti 1.29 -0.53 -2.25; N 0.43 1.47 -2.34; Ti -0.38 2.73 -0.55; N -1.13 -0.20 2.68; N -2.24 1.75 -0.92; N 2.81 0.34 -1.36; Si 2.39 -1.10 1.74; N -1.21 2.67 1.33; Si -0.87 1.61 2.67; N 0.15 -3.32 0.29; N -0.49 -1.37 -3.05"}, "total_energies_over_the_lowest_site's_on_the_searches'_settings_eV": {"an_even_sample_of_the_places": [["1 N, 1 Si, 2 Ti", 0.81], ["1 N, 1 Si, 3 Ti", 2.56], ["2 Si, 2 Ti", 3.24], ["3 N, 6 Ti", 3.13], ["3 N, 6 Ti", 4.29], ["2 N, 2 Si, 3 Ti", 4.81], ["1 N, 3 Ti", 5.52], ["3 N, 4 Ti", 6.45], ["3 N, 4 Ti", 7.73], ["3 N, 4 Ti", 8.28]]}}}, "cell 3": {"search": "On the potential, 220 starts, 100 shakes of the lower sites and 646 rough paths gave sites at 74 places over 1 Å apart, and 11 saddles. No saddles were found to join 4 of the paths that were refined, which count by their highest points. In its further search for the lowest site, 1587 starts had the guest in a host atom's place, and that atom in a hole beside it.", "solution_energy_eV": {"r²SCAN": -1.35, "PBEsol": -1.58, "RPBE": -0.64}, "no_activation_energy": "DFT converged no saddle at the highest top of the lowest chain. r²SCAN's single point at the potential's structure for that top lies 5.77 eV over the lowest site, in total energy on the searches' settings.", "r²SCAN": {"lowest_site": {"neighbours_Å": "Ti 2.50, Ti 2.60, Ti 2.71, Ti 2.84, Ti 3.12", "charge_e": -0.74, "cell's_moment_μB": {"with_the_guest": 0.0, "glass_alone": 0.0}, "wavenumbers_per_cm": "103, 163, 228", "partial_volume_Å³": 13.5, "estimated_change_at_a_relaxed_volume_eV": -0.09, "host's_largest_move_Å": "N 2.22", "without_the_guest": "the glass relaxes to another state, at +0.37 eV on the searches' settings", "atoms_near": "Ti 1.01 1.90 1.28; Ti -0.95 -1.38 -1.98; Ti -0.15 1.92 -1.91; Ti 2.76 0.02 -0.67; N -1.23 -0.97 2.45; N -1.14 -2.74 -0.36; N 0.89 -2.09 -2.12; N 1.86 1.46 -2.04; Ti 0.87 -2.99 -0.20; N -1.00 2.00 2.21; N 1.51 0.00 2.84; N 0.67 3.24 -0.32; N -0.75 0.40 -3.25; Ti -1.29 -2.67 1.59"}, "total_energies_over_the_lowest_site's_on_the_searches'_settings_eV": {"an_even_sample_of_the_places": [["3 N, 4 Ti", 1.32], ["3 N, 5 Ti", 1.94], ["1 Si, 5 Ti", 3.43], ["2 N, 6 Ti", 4.09], ["3 N, 1 Si, 4 Ti", 3.88], ["2 N, 1 Si, 5 Ti", 4.33], ["1 N, 1 Si, 5 Ti", 6.04], ["3 N, 5 Ti", 5.47], ["3 N, 5 Ti", 6.24], ["3 N, 1 Si, 5 Ti", 7.27]]}}}}, "doubts": ["Some of these results are doubtful; see the notes after them."], "notes_on_the_results": {"doubts": ["In cell 1, some or all of the glass's moves at the lowest site lead, without the guest, to a state 0.56 eV lower in r²SCAN. That energy counts from the lower glass, and the values that rest on it are unsure by as much.", "In cell 1, at the lowest site one of the host's N atoms has moved 3.3 Å, to another place. The search can miss lower sites of that sort, and the way to this one wasn't calculated.", "In cell 2, some or all of the glass's moves at the lowest site lead, without the guest, to a state 0.33 eV lower in r²SCAN. That energy counts from the lower glass, and the values that rest on it are unsure by as much.", "In cell 2, the guest at another site set off a fall of the glass's own, of 0.74 eV in r²SCAN on the searches' settings, so this cell isn't fully settled. Counted from that lower glass, the site was less deep.", "In cell 2, at the lowest site one of the host's N atoms has moved 4.3 Å, to another place. The search can miss lower sites of that sort, and the way to this one wasn't calculated.", "In cell 3, at the lowest site one of the host's N atoms has moved 2.2 Å, to another place. The search can miss lower sites of that sort, and the way to this one wasn't calculated.", "The mean activation energies are over only 1 of the 3 cells."]}, "run_times": ["r²SCAN relaxation of the glass alone, in VASP, 3 runs (120 atoms): 593 to 1,200 s each on 16 vCPUs (AMD EPYC, Intel Xeon).", "a map of the guest's sites and hops on the learned potential PET-MAD-S 1.6, 3 runs (121 atoms): 5,949 to 9,135 s each on 32 vCPUs (AMD EPYC, Intel Xeon).", "r²SCAN single points, relaxations and vibrations at the guest's sites, in VASP, 5 runs (121 atoms): 1,220 to 5,135 s each on 32 vCPUs (AMD EPYC, Intel Xeon).", "final r²SCAN single point without spin, in VASP, 9 runs (120 to 121 atoms): 848 to 1,909 s each on 32 vCPUs (AMD EPYC, Intel Xeon).", "final r²SCAN single point with spin, in VASP, 4 runs (120 atoms): 2,055 to 3,042 s each on 32 vCPUs (AMD EPYC, Intel Xeon).", "r²SCAN single points with and without spin, in VASP, 6 runs (120 to 121 atoms): 540 to 1,310 s each on 16 vCPUs (AMD EPYC, Intel Xeon).", "final PBEsol single point without spin, in VASP, 9 runs (120 to 121 atoms): 384 to 569 s each on 32 vCPUs (AMD EPYC, Intel Xeon).", "final RPBE single point without spin, in VASP, 9 runs (120 to 121 atoms): 325 to 697 s each on 32 vCPUs (AMD EPYC, Intel Xeon).", "r²SCAN relaxation of the glass with its guest taken out, in VASP, 21 runs (120 atoms): 532 to 4,421 s each on 16 vCPUs (AMD EPYC, Intel Xeon).", "r²SCAN single points, saddles and vibrations along the guest's chains of hops, in VASP, 3 runs (121 atoms): 16,681 to 19,314 s each on 32 vCPUs (AMD EPYC, Intel Xeon).", "the guest in the host's atoms' places, on the learned potential PET-MAD-S 1.6, 3 runs (121 atoms): 2,747 to 3,810 s each on 32 vCPUs (AMD EPYC, Intel Xeon).", "r²SCAN single points of the guest's gas or crystal, in VASP (2 atoms): 250 s on 16 vCPUs (Intel Xeon).", "PBEsol single points of the guest's gas or crystal, in VASP (2 atoms): 216 s on 16 vCPUs (AMD EPYC).", "RPBE single points of the guest's gas or crystal, in VASP (2 atoms): 210 s on 16 vCPUs (Intel Xeon)."]}